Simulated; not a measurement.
{"material": "amorphous SiO₂/largely crystalline HfO₂ with an oxide layer of 75% Gd and 25% Ca", "family": "dipole layers between amorphous silica and largely crystalline hafnia", "design": {"dopant": "Gd", "codopant": "Ca", "share": 25}, "added_cations_1e14_per_cm2": {"Ca": 1.81, "Gd": 5.44}, "method": "Learned potentials made this structure. NEP89 quenched the two films, and PET-MAD relaxed them, and then, with every mass set to 25 u, melted the middle of the stack at 5000 K, held it at 3200 K for 4.5 ps, cooled it to 1400 K in 9 ps and then to 100 K, and relaxed it. r²SCAN in VASP at 420 eV (PAW, Γ point, dipole correction) then relaxed it for up to 12 steps, towards 0.12 eV/Å. Atoms tagged 0 stayed where the potentials put them, and those tagged 2 moved as one body. A threshold shift is the vacuum step of a blank, which is the same stack with a layer of HfO₂, less this stack's. The learned potential is poor for open 4f shells, so it melted Y in place of Gd, and only the DFT relaxation tells the two apart. There Gd is trivalent, with its 4f electrons held in the core, so their levels are left out of the gap. Our DFT code has no PAW file of Eu, Gd or Yb with 4f in the core, so VASP calculated these cells. The undoped ones are our DFT code's.", "check_against_measurements": "This method missed its check: for six elements, differences between mean shifts were 0.32 V off, where 0.25 was allowed and predicting no change gives 0.44. That supports a large change's direction, and not its size. The other quantities are unchecked. No measured shift was compared for Ca. Measured with Gd alone, in other stacks: about −0.35 V from a cap of unknown dose, though +0.11 V without the gate's silicon overlayer (Caraveo-Frescas et al., Applied Physics Letters, 2012).", "limits": "There is no silicon channel, gate metal or fixed charge, and the layer was put at the interface by hand. The potentials have no explicit long-range electrostatics. PET-MAD's energies favour large dipoles more than r²SCAN's do, so it probably exaggerates differences between layers. The slab's free faces can set its gap. The melt's height is fixed by an assumed volume for each oxide, which the added thickness mostly repeats.", "note": "This is one small glass. Its step scatters from glass to glass by 0.6 to 1.2 V, depending on the layer, so only the mean of many is a prediction. A state's shares are of its weight inside VASP's PAW spheres, and another division would give other shares.", "zero_of_the_shifts": "The blank only adds HfO₂ to HfO₂, which should shift nothing, yet its vacuum step lies 0.26 ± 0.05 V from that of the stack with no layer, for an unknown cause. So the zero of these shifts is unsure by about that much, and those from the blank were mostly more negative than the measured ones.", "threshold_shift_of_all_cells_V": {"mean": -0.67, "standard_error": 0.079, "cells": 127, "mean_from_the_stack_with_no_layer": -0.409}, "r2SCAN": {"vacuum_step_hafnia_less_silica_eV": -2.014, "slab_gap_eV": 3.522, "highest_filled_state_shares": {"O": 0.96, "Si": 0.01, "Hf": 0.0, "Gd": 0.0, "Ca": 0.02}, "lowest_empty_state_shares": {"O": 0.18, "Si": 0.0, "Hf": 0.75, "Gd": 0.08, "Ca": 0.0}, "threshold_shift_V": 0.923, "largest_force_left_eV_per_angstrom": 0.12, "dopants": {"Ca": {"effective_coordination_number": 4.44, "oxygen_bond_angstrom": 2.346, "share_of_its_oxygens_on_Si": 0.9, "share_of_its_oxygens_on_Hf": 0.1}, "Gd": {"effective_coordination_number": 5.69, "oxygen_bond_angstrom": 2.322, "share_of_its_oxygens_on_Si": 0.37, "share_of_its_oxygens_on_Hf": 0.7}}, "Si_O_Si_bridges": 41, "oxygens_on_one_Si": 14, "O_O_bonds": 0}, "structure_from_the_learned_potentials": {"cell_angstrom": [10.5, 10.5, 29.0], "elements": "O O O Si O O Si Si O O O O O O Si O O Si Si O O O Si O O Si Si Si Si O O O Si Si O O O O O O O O O Si O Si O O O O O O Si Si Si O Si O Si O Si O O Si O Si Si O O O O O O O Hf Hf O O O Hf O O O Hf O Hf Hf O O O O Hf O Hf O O Hf O Hf O Hf O O Hf O Hf O O O O O O Hf O O O O Hf Hf Hf O O O O O Hf O Hf O O O Hf Hf Hf O O Hf O Hf O O O O O Gd O Gd O O Gd O O Ca O O O O O Ca Gd Gd O Gd", "tags": "0101010001001100011110011111000000101000011100110011001110000000111100112121111221111222211111112111122221221222211122112221111212112112212211211111111111111111111", "positions_angstrom": [[1.491, 1.993, 8.818], [2.138, 4.257, 10.247], [9.067, 2.102, 5.313], [5.832, 9.658, 10.932], [9.126, 8.83, 7.47], [0.648, 4.384, 13.18], [10.117, 4.784, 8.194], [3.852, 3.66, 6.482], [1.049, 8.034, 7.537], [5.347, 8.588, 9.85], [8.272, 7.332, 5.47], [5.706, 0.946, 8.04], [7.747, 2.246, 9.59], [0.272, 10.177, 8.927], [5.2, 6.271, 7.096], [8.322, 10.027, 5.275], [3.523, 3.583, 8.042], [0.824, 0.897, 9.777], [1.621, 5.46, 13.858], [5.229, 3.319, 15.856], [9.017, 8.915, 12.122], [2.605, 4.09, 5.569], [10.39, 8.672, 8.473], [1.944, 0.357, 10.842], [7.285, 2.248, 14.79], [9.001, 2.94, 10.393], [7.765, 8.538, 13.074], [6.025, 3.254, 14.377], [1.323, 4.971, 5.944], [8.034, 4.657, 5.666], [4.728, 7.453, 6.09], [4.507, 6.543, 8.544], [7.152, 0.854, 8.791], [3.943, 8.838, 6.386], [3.07, 7.747, 10.558], [4.949, 4.838, 6.392], [9.714, 4.291, 9.71], [9.481, 3.463, 7.49], [6.614, 1.457, 5.594], [8.233, 0.871, 7.572], [0.058, 4.29, 5.204], [7.023, 10.383, 10.071], [2.714, 1.728, 12.856], [4.021, 7.936, 9.245], [1.112, 4.947, 7.572], [1.286, 8.006, 5.924], [10.165, 1.712, 10.617], [3.674, 2.27, 10.383], [4.82, 10.1, 5.959], [6.773, 6.34, 7.357], [8.739, 3.32, 11.952], [10.053, 7.86, 9.804], [9.26, 3.594, 5.873], [5.319, 1.043, 6.449], [2.641, 3.097, 9.314], [2.443, 6.284, 12.674], [3.293, 1.079, 11.453], [9.29, 6.03, 7.555], [9.034, 8.709, 5.846], [0.013, 8.662, 5.196], [8.076, 6.075, 6.473], [2.578, 8.879, 5.536], [1.52, 6.485, 5.447], [8.101, 0.973, 5.949], [6.433, 8.865, 12.204], [2.518, 7.863, 12.139], [10.06, 7.829, 11.442], [0.993, 8.359, 11.98], [3.565, 8.89, 7.965], [4.25, 2.17, 6.053], [4.614, 0.118, 11.458], [9.634, 6.386, 11.89], [6.981, 5.39, 23.097], [6.963, 4.357, 19.83], [4.269, 5.627, 23.197], [2.863, 8.698, 19.257], [7.402, 1.755, 17.495], [2.353, 3.695, 17.139], [8.966, 3.71, 18.136], [4.385, 1.724, 23.237], [8.293, 0.275, 23.239], [2.086, 0.379, 19.57], [0.355, 2.019, 18.029], [0.738, 7.348, 16.688], [2.501, 0.935, 16.758], [7.05, 7.317, 22.411], [1.487, 3.583, 21.628], [5.347, 7.34, 23.63], [0.066, 3.507, 23.216], [9.157, 4.3, 15.641], [9.259, 7.527, 17.552], [2.629, 2.07, 18.537], [7.208, 7.221, 19.236], [0.299, 3.62, 16.724], [8.318, 1.56, 20.831], [4.539, 1.785, 18.678], [9.643, 9.097, 23.032], [4.413, 4.853, 18.143], [5.692, 5.891, 19.24], [7.254, 9.436, 17.21], [8.922, 1.742, 18.929], [8.109, 8.075, 23.804], [8.396, 6.2, 21.266], [9.259, 5.126, 22.791], [5.776, 1.973, 21.804], [0.679, 10.497, 17.088], [2.799, 2.133, 22.155], [4.979, 5.414, 21.382], [9.587, 10.382, 18.663], [2.415, 5.039, 22.634], [3.064, 0.016, 23.396], [8.568, 9.03, 21.322], [6.471, 3.895, 21.649], [6.787, 4.694, 14.529], [3.298, 9.339, 21.115], [2.292, 3.756, 19.779], [10.342, 6.786, 23.277], [4.258, 8.953, 22.866], [2.533, 5.484, 18.623], [5.526, 0.282, 17.921], [4.716, 3.674, 23.711], [5.577, 0.034, 23.357], [8.104, 3.314, 22.695], [9.559, 0.421, 15.991], [4.065, 7.032, 19.362], [8.166, 8.976, 19.014], [6.772, 5.543, 17.223], [9.47, 1.818, 22.574], [1.139, 8.788, 18.2], [0.291, 0.369, 23.184], [0.892, 2.55, 15.161], [7.479, 3.774, 16.564], [6.913, 0.134, 21.731], [7.615, 0.442, 15.692], [5.383, 0.28, 15.892], [2.962, 7.367, 23.092], [1.772, 0.237, 21.663], [4.142, 9.376, 17.899], [1.378, 6.844, 21.885], [5.883, 8.788, 21.464], [0.394, 1.869, 21.071], [0.093, 5.092, 21.125], [0.92, 8.813, 22.0], [6.816, 10.39, 19.557], [7.314, 7.484, 15.988], [2.681, 6.73, 16.967], [9.089, 5.704, 19.193], [1.7, 6.905, 19.93], [0.745, 6.316, 14.926], [3.736, 9.096, 15.41], [1.366, 9.066, 15.745], [5.193, 7.492, 15.652], [0.309, 2.199, 12.932], [7.868, 7.106, 13.85], [7.637, 9.479, 14.402], [3.309, 8.674, 13.281], [2.929, 4.678, 14.521], [4.976, 2.986, 13.253], [3.462, 4.177, 11.95], [3.078, 2.444, 15.066], [4.449, 5.494, 16.022], [0.525, 5.47, 17.853], [8.924, 5.064, 13.324]]}, "structure_after_r2SCAN": {"cell_angstrom": [10.5, 10.5, 29.0], "elements": "O O O Si O O Si Si O O O O O O Si O O Si Si O O O Si O O Si Si Si Si O O O Si Si O O O O O O O O O Si O Si O O O O O O Si Si Si O Si O Si O Si O O Si O Si Si O O O O O O O Hf Hf O O O Hf O O O Hf O Hf Hf O O O O Hf O Hf O O Hf O Hf O Hf O O Hf O Hf O O O O O O Hf O O O O Hf Hf Hf O O O O O Hf O Hf O O O Hf Hf Hf O O Hf O Hf O O O O O Gd O Gd O O Gd O O Ca O O O O O Ca Gd Gd O Gd", "tags": "0101010001001100011110011111000000101000011100110011001110000000111100112121111221111222211111112111122221221222211122112221111212112112212211211111111111111111111", "positions_angstrom": [[1.491, 1.993, 8.818], [2.148, 4.275, 10.216], [9.067, 2.102, 5.313], [5.851, 9.636, 10.862], [9.126, 8.83, 7.47], [0.699, 4.232, 12.991], [10.117, 4.784, 8.194], [3.852, 3.66, 6.482], [1.049, 8.034, 7.537], [5.392, 8.554, 9.788], [8.272, 7.332, 5.47], [5.706, 0.946, 8.04], [7.71, 2.258, 9.562], [0.244, 10.173, 8.917], [5.2, 6.271, 7.096], [8.322, 10.027, 5.275], [3.523, 3.583, 8.042], [0.816, 0.887, 9.745], [1.635, 5.354, 13.624], [5.356, 3.22, 15.632], [9.007, 8.854, 11.921], [2.605, 4.09, 5.569], [10.39, 8.672, 8.473], [1.956, 0.342, 10.773], [7.402, 2.191, 14.53], [8.988, 2.915, 10.351], [7.79, 8.475, 12.903], [6.134, 3.179, 14.137], [1.323, 4.971, 5.944], [8.034, 4.657, 5.666], [4.728, 7.453, 6.09], [4.507, 6.543, 8.544], [7.152, 0.854, 8.791], [3.943, 8.838, 6.386], [3.064, 7.788, 10.49], [4.949, 4.838, 6.392], [9.707, 4.279, 9.706], [9.481, 3.463, 7.49], [6.614, 1.457, 5.594], [8.233, 0.871, 7.572], [0.058, 4.29, 5.204], [7.064, 10.361, 10.049], [2.762, 1.61, 12.793], [4.033, 7.94, 9.212], [1.112, 4.947, 7.572], [1.286, 8.006, 5.924], [10.139, 1.682, 10.566], [3.675, 2.267, 10.331], [4.82, 10.1, 5.959], [6.773, 6.34, 7.357], [8.68, 3.25, 11.899], [10.121, 7.786, 9.759], [9.26, 3.594, 5.873], [5.319, 1.043, 6.449], [2.627, 3.102, 9.29], [2.416, 6.274, 12.502], [3.318, 1.048, 11.368], [9.29, 6.03, 7.555], [9.034, 8.709, 5.846], [0.013, 8.662, 5.196], [8.076, 6.075, 6.473], [2.578, 8.879, 5.536], [1.52, 6.485, 5.447], [8.101, 0.973, 5.949], [6.414, 8.848, 12.147], [2.529, 7.867, 12.052], [10.154, 7.811, 11.382], [1.03, 8.458, 11.938], [3.565, 8.89, 7.965], [4.25, 2.17, 6.053], [4.633, 0.096, 11.346], [9.884, 6.362, 11.893], [7.07, 5.351, 22.77], [7.056, 4.318, 19.518], [4.358, 5.588, 22.87], [2.974, 8.638, 18.972], [7.48, 1.696, 17.254], [2.445, 3.631, 16.874], [9.071, 3.607, 17.877], [4.475, 1.686, 22.91], [8.382, 0.237, 22.912], [2.183, 0.34, 19.289], [0.479, 1.966, 17.777], [0.822, 7.307, 16.422], [2.608, 0.814, 16.516], [7.14, 7.279, 22.084], [1.576, 3.544, 21.301], [5.436, 7.301, 23.303], [0.156, 3.469, 22.889], [9.218, 4.208, 15.43], [9.382, 7.506, 17.331], [2.713, 2.015, 18.261], [7.248, 7.21, 18.898], [0.382, 3.568, 16.485], [8.418, 1.506, 20.524], [4.62, 1.75, 18.426], [9.732, 9.059, 22.705], [4.508, 4.811, 17.824], [5.777, 5.84, 18.929], [7.361, 9.426, 16.962], [9.054, 1.666, 18.645], [8.198, 8.037, 23.477], [8.485, 6.161, 20.939], [9.348, 5.088, 22.464], [5.865, 1.935, 21.477], [0.748, 10.458, 16.792], [2.889, 2.095, 21.828], [5.068, 5.375, 21.055], [9.701, 10.311, 18.371], [2.504, 5.001, 22.307], [3.153, -0.022, 23.069], [8.657, 8.992, 20.995], [6.56, 3.857, 21.322], [6.821, 4.653, 14.326], [3.392, 9.303, 20.807], [2.406, 3.72, 19.478], [10.431, 6.748, 22.95], [4.348, 8.915, 22.539], [2.634, 5.43, 18.305], [5.647, 0.276, 17.685], [4.805, 3.636, 23.384], [5.666, -0.004, 23.03], [8.193, 3.275, 22.368], [9.615, 0.477, 15.755], [4.152, 6.974, 19.034], [8.271, 8.929, 18.744], [6.902, 5.461, 16.996], [9.559, 1.78, 22.247], [1.302, 8.761, 17.878], [0.38, 0.331, 22.857], [0.983, 2.441, 15.005], [7.546, 3.685, 16.351], [7.002, 0.095, 21.404], [7.691, 0.4, 15.454], [5.483, 0.264, 15.664], [3.051, 7.329, 22.765], [1.862, 0.199, 21.336], [4.295, 9.351, 17.694], [1.468, 6.806, 21.558], [5.973, 8.75, 21.136], [0.479, 1.843, 20.747], [0.189, 5.056, 20.819], [1.01, 8.775, 21.673], [6.926, 10.358, 19.278], [7.427, 7.434, 15.787], [2.762, 6.7, 16.65], [9.159, 5.65, 18.872], [1.809, 6.855, 19.616], [0.762, 6.161, 14.739], [3.817, 9.082, 15.289], [1.284, 9.017, 15.438], [5.304, 7.479, 15.47], [0.337, 2.043, 12.875], [7.858, 7.021, 13.608], [7.795, 9.393, 14.242], [3.386, 8.618, 13.172], [2.999, 4.613, 14.236], [5.081, 2.924, 13.01], [3.641, 4.252, 11.782], [3.215, 2.356, 14.861], [4.563, 5.446, 15.692], [0.629, 5.414, 17.574], [8.988, 4.991, 13.199]]}, "run_times": ["melt and quench of 2 cells with the learned potential PET-MAD, 64 runs (163 atoms): 2,271 to 5,568 s each on 4 vCPUs (AMD EPYC, Intel Xeon).", "r²SCAN relaxation in VASP, 127 runs (163 atoms): 936 to 10,244 s each on 16 vCPUs (AMD EPYC, Intel Xeon).", "HSE06 single point in VASP, 4 runs (163 atoms): 1,462 to 2,427 s each on 16 vCPUs (AMD EPYC, Intel Xeon)."]}